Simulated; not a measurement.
{"formula": "Rb2PdH4", "space_group": "P4_2/mnm", "property": "effective masses", "method": {"name": "r²SCAN without spin–orbit coupling or phonons, as the bare bands' conductivity masses, averaged over each edge's carriers at 300 K", "program": "The DFT code and BoltzTraP2 26.3.1", "known_error": "We have no test on bands as narrow as its holes', whose masses depend strongly on the functional, and whose real carriers often hop as small polarons, while in our tests the electrons' masses of 12 semiconductors were 8% off HSE06's."}, "notes": ["A carrier's mass is the harmonic mean over directions.", "The distance to the next band is the least at one k-point, among the states within 0.1 eV of the edge.", "Spin–orbit coupling splits a degenerate valence top, and can make the holes' density-of-states mass lighter.", "The remaining notes are on the crystal's structure and ground state.", "The gap in r²SCAN is typically 20 to 30% too narrow, by our tests."], "caution": "Some of these results are doubtful; see the notes after them.", "structure": {"cell": {"a": 5.867, "c": 8.57}, "sites": [["Rb", "4d", 0, 0.5, 0.25], ["Pd", "2a", 0, 0, 0], ["H", "4e", 0, 0, 0.1921], ["H", "4f", 0.1987, 0.1987, 0]], "relaxed_in": "r²SCAN", "starting_structure": "a measured one, of the deuterated compound, from the Crystallography Open Database"}, "values": {"electron_mass_mₑ": 1.0, "electron_masses_by_direction_mₑ": {"in the ab plane": 1.7, "along c": 0.58}, "electron_density_of_states_mass_mₑ": 1.2, "effective_density_of_conduction_states_at_300_K_per_cm3": 3.2e+19, "conduction_bottom_at": "Γ", "distance_to_the_next_conduction_band_eV": 0.87, "hole_mass_mₑ": 12, "hole_masses_by_direction_mₑ": {"in the ab plane": 12, "along c": 13}, "hole_density_of_states_mass_mₑ": 26, "effective_density_of_valence_states_at_300_K_per_cm3": 3.3e+21, "valence_top_at": "A", "distance_to_the_next_valence_band_eV": 0.0}, "ground_state": {"method": "r²SCAN", "program": "dft", "energy_above_hull_meV_per_atom": 0, "magnetic_order": "none"}, "notes_on_the_results": {"notes": ["The valence band comes within 0.02 eV of its top at Γ too.", "Two bands meet at the valence top.", "A check of the slopes at some points suggests that the interpolation makes the holes about 7% too light."]}, "run_times": {"this_property": ["r²SCAN single point with band energies (14 atoms, 36 k-points, bands at 30 k-points): 9 s on 4 vCPUs (AMD EPYC).", "r²SCAN single point with band energies, 4 runs (14 atoms, 36 k-points): from 7 s (bands at 173 k-points) to 13 s (bands at 320 k-points) on 16 vCPUs (AMD EPYC), summing to 39 s.", "BoltzTraP2, band interpolation and Boltzmann transport (14 atoms, 4 bands, 419 irreducible k-points): 5 s on 4 vCPUs (AMD EPYC).", "Together these used 11 vCPU-minutes."]}}